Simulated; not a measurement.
{"formula": "SrPd2As2", "space_group": "P4/mmm", "property": "plasma frequency and Fermi velocity", "method": {"name": "r²SCAN", "program": "The DFT code and BoltzTraP2 26.3.1", "known_error": "In our tests on 28 metals, its plasma frequencies missed the measured ones by 13% in the median and were mostly too high, most of all in the magnets Fe and FeSn, at 1.7 and 2.6 times the measured."}, "notes": ["BoltzTraP2 interpolated the bands from 189 irreducible k-points. The sums over the Fermi surface are at 300 K, without spin–orbit coupling. The plasma frequency is Drude's, unscreened. All electrons are taken to have one mean free path λ, which isn't calculated. Correlations that make electrons heavier are left out."], "structure": {"cell": {"a": 4.293, "c": 5.492}, "sites": [["Sr", "1a", 0, 0, 0], ["Pd", "2e", 0, 0.5, 0.5], ["As", "2h", 0.5, 0.5, 0.244]], "relaxed_in": "r²SCAN", "starting_structure": "a calculated one from the Alexandria database"}, "values": {"plasma_frequency_eV": 4.49, "rms_fermi_velocity_1e5_m_per_s": 7.8, "resistivity_times_mean_free_path_1e-16_ohm_m2": 19.9, "lowest_plasma_frequency_eV": 4.01, "highest_plasma_frequency_eV": 4.72, "resistivity_times_mean_free_path_along_best_axis_1e-16_ohm_m2": 18.4, "resistivity_times_mean_free_path_along_worst_axis_1e-16_ohm_m2": 23.9}, "ground_state": {"method": "r²SCAN", "program": "dft", "energy_above_hull_meV_per_atom": 18, "magnetic_order": "none"}, "notes_on_the_results": {"notes": ["The plasma frequency is 4.72 eV in the ab plane and 4.01 along c, with a root mean square of 4.49. On their own k-mesh, these sums have 0.26 states per eV and atom at the Fermi level.", "The resistivity times λ is 18.4 × 10⁻¹⁶ Ω m² in the ab plane and 23.9 along c, with a harmonic mean of 19.9.", "The remaining notes are on the crystal's structure and ground state.", "Another structure of this formula, one from the Materials Project in space group I4/mmm, lies 17 meV per atom below the crystal."]}, "run_times": {"this_property": ["r²SCAN single point with band energies, 3 runs (5 atoms, 567 k-points): from 9 s (bands at 84 k-points) to 10 s (bands at 189 k-points) on 4 vCPUs, summing to 28 s.", "BoltzTraP2, band interpolation and Boltzmann transport, 2 runs (5 atoms, 4 bands): 12 s (84 irreducible k-points) and 12 s (189 irreducible k-points) on 4 vCPUs (Intel Xeon).", "Together these used 3.5 vCPU-minutes."]}}